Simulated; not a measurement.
{"series": "On α-AlF₃(01-12) with one added AlF₃ unit, one Al atom takes one CH₃COO after another", "what_changes": "their number", "about": "These values are gathered from the members' own records, and the series may have further members that aren't given here. A pair of members is compared in the methods that have both. The methods disagree on it if two put it in opposite orders, each by more than any stated margin, and it's otherwise too close to tell if one is within that margin. Signs are counted likewise. A percentage is null where the mean size is within the margin. Agreement between methods doesn't show that they're right.", "quantities": [{"quantity": "the energy to take up the last ligand from its acid, in eV", "methods_and_checks": ["A model of a step in thermal atomic layer etching. Materials and reagents are varied systematically, so this pair needn't be a known or workable etch. Each value is the energy of its equation's right side less the left, so a large positive one is a very unfavourable step. What isn't in square brackets is a gas. Each gas is the one written molecule, though some would condense or form dimers, as those of Al and Ga do strongly. Plane-wave PAW DFT, with no zero-point terms. Learned potentials proposed the structures, r²SCAN+rVV10 converged them, and any other method is a single point on those. RPBE has no dispersion term, so can put a state that dispersion binds, as it does a large adsorbed molecule, far too high. This sort missed our check against the temperatures at which chlorosilanes and TiCl₄ begin to etch fluoride powders, which tests only an order. Over 17 cases, the energy of an atom's whole removal from one flat face in r²SCAN+rVV10 put 28 of 38 like pairs (74%) in the measured order, where the mark was 75% and chance gives 50%. Those cases rest on seven slabs, and no other ligand or sort of surface was tested. With two or more ligands on the atom, one search alone can miss a far lower form. "], "members": [{"member": "1", "note": "[surface] + CH₃COOH → [Al with 1 CH₃COO] + HF. With 1 CH₃COO, the Al atom has moved 4.6 Å from its site. By a learned potential, the surface with 1 CH₃COO on its Al atom and 1 F fewer is metastable by about 0.4 eV.", "r²SCAN+rVV10": -0.78, "HSE06-D3(BJ)": -0.8, "rev-vdW-DF2": -0.78, "RPBE": -0.4, "ωB97M-V": -0.84}, {"member": "2", "note": "[Al with 1 CH₃COO] + CH₃COOH → [Al with 2 CH₃COO] + HF. With 1 CH₃COO, the Al atom has moved 4.6 Å from its site. With 2 CH₃COO, the Al atom has moved 4.3 Å from its site. By a learned potential, the surface with 1 CH₃COO on its Al atom and 1 F fewer is metastable by about 0.4 eV.", "r²SCAN+rVV10": -0.6, "HSE06-D3(BJ)": -0.58, "rev-vdW-DF2": -0.5, "RPBE": -0.02, "ωB97M-V": -0.62}, {"member": "3", "note": "No reliable value was found."}], "agreement": {"margin": 0.03, "all methods but RPBE": {"on_each_member's_sign": {"agree": 2, "disagree": 0}, "on_each_pair's_order": {"agree": 1, "disagree": 0}}, "all methods": {"on_each_member's_sign": {"agree": 1, "disagree": 0, "too_close_to_tell": 1}, "on_each_pair's_order": {"agree": 1, "disagree": 0}}, "HSE06-D3(BJ) against r²SCAN+rVV10": {"on_each_member's_sign": {"agree": 2, "disagree": 0}, "on_each_pair's_order": {"agree": 1, "disagree": 0}, "mean_difference": 0.0, "mean_absolute_difference_as_percent_of_the_mean_size": 2.9, "mean_absolute_difference_in_changes_between_members_as_percent_of_their_mean_size": 22.2}, "rev-vdW-DF2 against r²SCAN+rVV10": {"on_each_member's_sign": {"agree": 2, "disagree": 0}, "on_each_pair's_order": {"agree": 1, "disagree": 0}, "mean_difference": 0.05, "mean_absolute_difference_as_percent_of_the_mean_size": 7.2, "mean_absolute_difference_in_changes_between_members_as_percent_of_their_mean_size": 55.6}, "ωB97M-V against r²SCAN+rVV10": {"on_each_member's_sign": {"agree": 2, "disagree": 0}, "on_each_pair's_order": {"agree": 1, "disagree": 0}, "mean_difference": -0.04, "mean_absolute_difference_as_percent_of_the_mean_size": 5.8, "mean_absolute_difference_in_changes_between_members_as_percent_of_their_mean_size": 22.2}, "RPBE against r²SCAN+rVV10": {"on_each_member's_sign": {"agree": 1, "disagree": 0, "too_close_to_tell": 1}, "on_each_pair's_order": {"agree": 1, "disagree": 0}, "mean_difference": 0.48, "mean_absolute_difference_as_percent_of_the_mean_size": 69.6, "mean_absolute_difference_in_changes_between_members_as_percent_of_their_mean_size": 111.1}}}, {"quantity": "the energy for the atom to leave with its ligands, in eV", "methods_and_checks": ["A model of a step in thermal atomic layer etching. Materials and reagents are varied systematically, so this pair needn't be a known or workable etch. Each value is the energy of its equation's right side less the left, so a large positive one is a very unfavourable step. What isn't in square brackets is a gas. Each gas is the one written molecule, though some would condense or form dimers, as those of Al and Ga do strongly. Plane-wave PAW DFT, with no zero-point terms. Learned potentials proposed the structures, r²SCAN+rVV10 converged them, and any other method is a single point on those. RPBE has no dispersion term, so can put a state that dispersion binds, as it does a large adsorbed molecule, far too high. This sort missed our check against the temperatures at which chlorosilanes and TiCl₄ begin to etch fluoride powders, which tests only an order. Over 17 cases, the energy of an atom's whole removal from one flat face in r²SCAN+rVV10 put 28 of 38 like pairs (74%) in the measured order, where the mark was 75% and chance gives 50%. Those cases rest on seven slabs, and no other ligand or sort of surface was tested. With two or more ligands on the atom, one search alone can miss a far lower form. "], "members": [{"member": "1", "note": "[Al with 1 CH₃COO] → [vacancy] + AlF₂(CH₃COO). With 1 CH₃COO, the Al atom has moved 4.6 Å from its site. By a learned potential, the surface with 1 CH₃COO on its Al atom and 1 F fewer is metastable by about 0.4 eV.", "r²SCAN+rVV10": 3.79, "HSE06-D3(BJ)": 3.49, "rev-vdW-DF2": 3.22, "RPBE": 1.9, "ωB97M-V": 3.68}, {"member": "2", "note": "[Al with 2 CH₃COO] → [vacancy] + AlF(CH₃COO)₂. With 2 CH₃COO, the Al atom has moved 4.3 Å from its site.", "r²SCAN+rVV10": 4.44, "HSE06-D3(BJ)": 4.13, "rev-vdW-DF2": 3.83, "RPBE": 2.15, "ωB97M-V": 4.36}, {"member": "3", "note": "No reliable value was found."}], "agreement": {"margin": 0.03, "all methods but RPBE": {"on_each_member's_sign": {"agree": 2, "disagree": 0}, "on_each_pair's_order": {"agree": 1, "disagree": 0}}, "all methods": {"on_each_member's_sign": {"agree": 2, "disagree": 0}, "on_each_pair's_order": {"agree": 1, "disagree": 0}}, "HSE06-D3(BJ) against r²SCAN+rVV10": {"on_each_member's_sign": {"agree": 2, "disagree": 0}, "on_each_pair's_order": {"agree": 1, "disagree": 0}, "mean_difference": -0.305, "mean_absolute_difference_as_percent_of_the_mean_size": 7.4, "mean_absolute_difference_in_changes_between_members_as_percent_of_their_mean_size": 1.5}, "rev-vdW-DF2 against r²SCAN+rVV10": {"on_each_member's_sign": {"agree": 2, "disagree": 0}, "on_each_pair's_order": {"agree": 1, "disagree": 0}, "mean_difference": -0.59, "mean_absolute_difference_as_percent_of_the_mean_size": 14.3, "mean_absolute_difference_in_changes_between_members_as_percent_of_their_mean_size": 6.2}, "ωB97M-V against r²SCAN+rVV10": {"on_each_member's_sign": {"agree": 2, "disagree": 0}, "on_each_pair's_order": {"agree": 1, "disagree": 0}, "mean_difference": -0.095, "mean_absolute_difference_as_percent_of_the_mean_size": 2.3, "mean_absolute_difference_in_changes_between_members_as_percent_of_their_mean_size": 4.6}, "RPBE against r²SCAN+rVV10": {"on_each_member's_sign": {"agree": 2, "disagree": 0}, "on_each_pair's_order": {"agree": 1, "disagree": 0}, "mean_difference": -2.09, "mean_absolute_difference_as_percent_of_the_mean_size": 50.8, "mean_absolute_difference_in_changes_between_members_as_percent_of_their_mean_size": 61.5}}}, {"quantity": "the energy of the whole removal from this site, in eV", "methods_and_checks": ["A model of a step in thermal atomic layer etching. Materials and reagents are varied systematically, so this pair needn't be a known or workable etch. Each value is the energy of its equation's right side less the left, so a large positive one is a very unfavourable step. What isn't in square brackets is a gas. Each gas is the one written molecule, though some would condense or form dimers, as those of Al and Ga do strongly. Plane-wave PAW DFT, with no zero-point terms. Learned potentials proposed the structures, r²SCAN+rVV10 converged them, and any other method is a single point on those. RPBE has no dispersion term, so can put a state that dispersion binds, as it does a large adsorbed molecule, far too high. This sort missed our check against the temperatures at which chlorosilanes and TiCl₄ begin to etch fluoride powders, which tests only an order. Over 17 cases, the energy of an atom's whole removal from one flat face in r²SCAN+rVV10 put 28 of 38 like pairs (74%) in the measured order, where the mark was 75% and chance gives 50%. Those cases rest on seven slabs, and no other ligand or sort of surface was tested. With two or more ligands on the atom, one search alone can miss a far lower form. "], "members": [{"member": "1", "note": "[surface] + CH₃COOH → [vacancy] + AlF₂(CH₃COO) + HF.", "r²SCAN+rVV10": 3.01, "HSE06-D3(BJ)": 2.69, "rev-vdW-DF2": 2.44, "RPBE": 1.51, "ωB97M-V": 2.84}, {"member": "2", "note": "[surface] + 2 CH₃COOH → [vacancy] + AlF(CH₃COO)₂ + 2 HF.", "r²SCAN+rVV10": 3.07, "HSE06-D3(BJ)": 2.75, "rev-vdW-DF2": 2.56, "RPBE": 1.73, "ωB97M-V": 2.89}, {"member": "3", "note": "[surface] + 3 CH₃COOH → [vacancy] + Al(CH₃COO)₃ + 3 HF. Its own record lists a doubt.", "r²SCAN+rVV10": 3.07, "HSE06-D3(BJ)": 2.78, "rev-vdW-DF2": 2.62, "RPBE": 1.99, "ωB97M-V": 2.89}], "agreement": {"margin": 0.03, "all methods but RPBE": {"on_each_member's_sign": {"agree": 3, "disagree": 0}, "on_each_pair's_order": {"agree": 2, "disagree": 0, "too_close_to_tell": 1}}, "all methods": {"on_each_member's_sign": {"agree": 3, "disagree": 0}, "on_each_pair's_order": {"agree": 2, "disagree": 0, "too_close_to_tell": 1}}, "HSE06-D3(BJ) against r²SCAN+rVV10": {"on_each_member's_sign": {"agree": 3, "disagree": 0}, "on_each_pair's_order": {"agree": 2, "disagree": 0, "too_close_to_tell": 1}, "mean_difference": -0.31, "mean_absolute_difference_as_percent_of_the_mean_size": 10.2, "mean_absolute_difference_in_changes_between_members_as_percent_of_their_mean_size": 50.0}, "rev-vdW-DF2 against r²SCAN+rVV10": {"on_each_member's_sign": {"agree": 3, "disagree": 0}, "on_each_pair's_order": {"agree": 2, "disagree": 0, "too_close_to_tell": 1}, "mean_difference": -0.51, "mean_absolute_difference_as_percent_of_the_mean_size": 16.7, "mean_absolute_difference_in_changes_between_members_as_percent_of_their_mean_size": 200.0}, "ωB97M-V against r²SCAN+rVV10": {"on_each_member's_sign": {"agree": 3, "disagree": 0}, "on_each_pair's_order": {"agree": 2, "disagree": 0, "too_close_to_tell": 1}, "mean_difference": -0.177, "mean_absolute_difference_as_percent_of_the_mean_size": 5.8, "mean_absolute_difference_in_changes_between_members_as_percent_of_their_mean_size": 16.7}, "RPBE against r²SCAN+rVV10": {"on_each_member's_sign": {"agree": 3, "disagree": 0}, "on_each_pair's_order": {"agree": 2, "disagree": 0, "too_close_to_tell": 1}, "mean_difference": -1.31, "mean_absolute_difference_as_percent_of_the_mean_size": 42.8, "mean_absolute_difference_in_changes_between_members_as_percent_of_their_mean_size": 700.0}}}, {"quantity": "the energy of the whole removal from the bulk crystal, in eV", "methods_and_checks": ["A model of a step in thermal atomic layer etching. Materials and reagents are varied systematically, so this pair needn't be a known or workable etch. Each value is the energy of its equation's right side less the left, so a large positive one is a very unfavourable step. What isn't in square brackets is a gas. Each gas is the one written molecule, though some would condense or form dimers, as those of Al and Ga do strongly. Plane-wave PAW DFT, with no zero-point terms. Learned potentials proposed the structures, r²SCAN+rVV10 converged them, and any other method is a single point on those. RPBE has no dispersion term, so can put a state that dispersion binds, as it does a large adsorbed molecule, far too high. This sort missed our check against the temperatures at which chlorosilanes and TiCl₄ begin to etch fluoride powders, which tests only an order. Over 17 cases, the energy of an atom's whole removal from one flat face in r²SCAN+rVV10 put 28 of 38 like pairs (74%) in the measured order, where the mark was 75% and chance gives 50%. Those cases rest on seven slabs, and no other ligand or sort of surface was tested. With two or more ligands on the atom, one search alone can miss a far lower form. "], "members": [{"member": "1", "note": "[Al's share of the crystal] + CH₃COOH → AlF₂(CH₃COO) + HF.", "r²SCAN+rVV10": 2.93, "HSE06-D3(BJ)": 2.64, "rev-vdW-DF2": 2.42, "RPBE": 1.5, "ωB97M-V": 2.77}, {"member": "2", "note": "[Al's share of the crystal] + 2 CH₃COOH → AlF(CH₃COO)₂ + 2 HF.", "r²SCAN+rVV10": 2.98, "HSE06-D3(BJ)": 2.7, "rev-vdW-DF2": 2.54, "RPBE": 1.73, "ωB97M-V": 2.83}, {"member": "3", "note": "[Al's share of the crystal] + 3 CH₃COOH → Al(CH₃COO)₃ + 3 HF. Its own record lists a doubt.", "r²SCAN+rVV10": 2.99, "HSE06-D3(BJ)": 2.73, "rev-vdW-DF2": 2.6, "RPBE": 1.98, "ωB97M-V": 2.83}], "agreement": {"margin": 0.03, "all methods but RPBE": {"on_each_member's_sign": {"agree": 3, "disagree": 0}, "on_each_pair's_order": {"agree": 2, "disagree": 0, "too_close_to_tell": 1}}, "all methods": {"on_each_member's_sign": {"agree": 3, "disagree": 0}, "on_each_pair's_order": {"agree": 2, "disagree": 0, "too_close_to_tell": 1}}, "HSE06-D3(BJ) against r²SCAN+rVV10": {"on_each_member's_sign": {"agree": 3, "disagree": 0}, "on_each_pair's_order": {"agree": 2, "disagree": 0, "too_close_to_tell": 1}, "mean_difference": -0.277, "mean_absolute_difference_as_percent_of_the_mean_size": 9.3, "mean_absolute_difference_in_changes_between_members_as_percent_of_their_mean_size": 50.0}, "rev-vdW-DF2 against r²SCAN+rVV10": {"on_each_member's_sign": {"agree": 3, "disagree": 0}, "on_each_pair's_order": {"agree": 2, "disagree": 0, "too_close_to_tell": 1}, "mean_difference": -0.447, "mean_absolute_difference_as_percent_of_the_mean_size": 15.1, "mean_absolute_difference_in_changes_between_members_as_percent_of_their_mean_size": 200.0}, "ωB97M-V against r²SCAN+rVV10": {"on_each_member's_sign": {"agree": 3, "disagree": 0}, "on_each_pair's_order": {"agree": 2, "disagree": 0, "too_close_to_tell": 1}, "mean_difference": -0.157, "mean_absolute_difference_as_percent_of_the_mean_size": 5.3, "mean_absolute_difference_in_changes_between_members_as_percent_of_their_mean_size": 16.7}, "RPBE against r²SCAN+rVV10": {"on_each_member's_sign": {"agree": 3, "disagree": 0}, "on_each_pair's_order": {"agree": 2, "disagree": 0, "too_close_to_tell": 1}, "mean_difference": -1.23, "mean_absolute_difference_as_percent_of_the_mean_size": 41.5, "mean_absolute_difference_in_changes_between_members_as_percent_of_their_mean_size": 700.0}}}]}